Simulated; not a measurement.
{"formula": "Sr2Ag4AlSn3", "space_group": "P-4m2", "property": "orbital make-up of the electronic states", "method": {"name": "r²SCAN, with Löwdin's projections of the states", "program": "our DFT code", "known_error": "In our tests on 61 crystals, our DFT code and VASP agreed within 0.05 eV on a centre and 1 point on a share nine times in ten, but another choice of orbitals often changes a share by 10 to 60% of itself, and typically moves a centre by 0.1 eV, or by 0.3 for an early metal's d and 0.7 for a metal's p."}, "notes": ["Our DFT code projects the states on free atoms' orbitals, made orthogonal by Löwdin's method, and our own script averages over energy, so counts and shares are approximate.", "A shell's centre is the mean energy of the middle 80% of its filled states, over all its element's atoms, and its marks are the means around their 10% and 90% points. Its count includes its share of the bonds, so a formally empty shell has one too.", "Energies are from the Fermi level, and states are counted down to −12 eV, or −17 for Al 3p, Sn 5s and Sn 5p. A shell may have gaps between its marks, so its centre is a mean and needn't be a level. Weight in a distant band can pull a mark far out, and the centre too.", "Densities of states are of both spins, and are converged to about 5%, except beside narrow peaks and in dips. Those at the Fermi level are averaged over about 0.1 eV, so beside a steep edge they take in its tail.", "The rest of the states lies in shells that aren't named, such as most elements' outer s, or in no orbital, as between the atoms. Most metals' empty p shells aren't projected on, so their neighbours' counts and shares take in part of that weight.", "The empty d shell of Sr is projected on for the shares, and not for the counts.", "The d shell of Sr is wide enough to take in part of the neighbours' states, so its weight at the Fermi level can be too high.", "These states are calculated without spin–orbit coupling, which would split Sn 5p."], "values": {"filled_shells": {"Ag 4d": {"electrons_per_atom": 9.8, "centre_eV": -5.18, "lower_mark_eV": -5.8, "upper_mark_eV": -4.2}, "Al 3p": {"electrons_per_atom": 2.4, "centre_eV": -2.67, "lower_mark_eV": -7.2, "upper_mark_eV": -0.4}, "Sn 5s": {"electrons_per_atom": 1.6, "centre_eV": -7.42, "lower_mark_eV": -8.9, "upper_mark_eV": -2.5}, "Sn 5p": {"electrons_per_atom": 3.4, "centre_eV": -2.35, "lower_mark_eV": -5.6, "upper_mark_eV": -0.4}}, "states_at_the_fermi_level_per_eV_per_atom": 0.41, "mean_states_per_eV_per_atom_in_ranges_from_the_fermi_level": {"−1.5 to 0 eV": 0.49, "−0.3 to 0 eV": 0.44, "0 to 0.3 eV": 0.39, "0 to 1.5 eV": 0.31}, "shares_at_the_fermi_level_percent": {"Sn 5p": 46, "Sr 4d": 21, "Al 3p": 12, "Ag 4d": 8, "Sn 5s": 3, "the rest": 11}, "states_at_the_fermi_level_per_eV_per_atom_of_its_element": {"Sr 4d": 0.42, "Ag 4d": 0.078, "Al 3p": 0.47, "Sn 5s": 0.039, "Sn 5p": 0.63}}, "structure": {"cell": {"a": 4.559, "c": 11.75}, "sites": [["Sr", "2g", 0, 0.5, 0.2473], ["Ag", "1a", 0, 0, 0], ["Ag", "1b", 0.5, 0.5, 0], ["Ag", "2g", 0, 0.5, 0.631], ["Al", "1c", 0.5, 0.5, 0.5], ["Sn", "1d", 0, 0, 0.5], ["Sn", "2g", 0, 0.5, 0.8635]], "relaxed_in": "r²SCAN", "starting_structure": "a calculated one from the Alexandria database"}, "ground_state": {"method": "r²SCAN", "program": "our DFT code", "energy_above_hull_meV_per_atom": 42, "magnetic_order": "none"}, "notes_on_the_results": {"notes": ["Within 1.5 eV of the Fermi level the density of states, per eV and atom and averaged over about 0.1 eV, is highest (0.56) at −0.65 eV. It stays above half of that from −2.68 to +0.88 eV, which reaches beyond those 1.5 eV. Within 1.5 eV of the Fermi level it is lowest (0.20) at the upper end of that range."]}, "run_times": {"this_property": ["Our DFT code, r²SCAN single point with density of states, 2 runs (10 atoms, 192 k-points, 1,350-point k-mesh for the density of states): 30 to 34 s each on 16 vCPUs (AMD EPYC).", "Of these, the runs added for the analysis of the shells (methods run: r²SCAN) used 8.0 vCPU-minutes.", "Of these, the runs added for the analysis of the Fermi level (methods run: r²SCAN) used 9.1 vCPU-minutes.", "A calculation may also rest on runs that weren't added for it."]}}